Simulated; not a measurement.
{"formula": "Co8Zn", "space_group": "I4/mmm", "property": "surface energy and work function", "of": {"face": "(1 0 0)", "terminations": ["Co2Zn, with 3 Co at 1.26 Å beneath it as cut", "3 Co, with 3 Co at 1.22 Å beneath it as cut"]}, "method": {"name": "r²SCAN on a slab", "program": "dft", "known_error": "In our r²SCAN tests on four faces of Fe and Ni, work functions were 0.25 to 1.0 eV too low, and Fe's mean surface energy matched measurement; other magnets' are untested."}, "notes": ["The slab was started in the crystal's magnetic order, and no other was tried at the face.", "The surface stress is rough: in our test on one face of a metal, it went from 0.8 to 1.9 N/m with the mesh and the thickness.", "The moments are sizes, for each element's outermost atoms, however deep those lie. Each is within a sphere whose radius is about 0.4 of its atom's shortest bond, so a change in that bond at the face changes the value by that alone.", "The cut breaks 48.9 Co–Co (2.42 to 2.57 Å) and 18.8 Co–Zn (2.53 to 2.54 Å) bonds per nm², for the two new faces together.", "The slab's two sides differ, so its energy and stress are their means, and any pair of numbers is in the order of the terminations.", "The slab is bare and stoichiometric. A learned potential (PET-OMat) chose its cut and starting positions, from which r²SCAN relaxed it, with its middle held. A reconstruction may have been missed, and no other thickness was tried.", "The remaining notes are on the crystal's structure and ground state.", "r²SCAN puts the magnetic metals Cr, Fe and Co too low in energy beside many of their compounds, so one that has been made can seem unstable, most of all where that element is among its competing phases.", "r²SCAN can give a metal moments that are too large, or that the real one lacks, and can choose the wrong order."], "structure": {"cell": {"a": 7.481, "c": 3.556}, "sites": [["Co", "8h", 0.3284, 0.3284, 0], ["Co", "8i", 0.3381, 0, 0], ["Zn", "2a", 0, 0, 0]], "relaxed_in": "r²SCAN", "starting_structure": "a calculated one from the Alexandria database", "slab": {"atoms": 27, "thickness_A": 11.2, "surface_cell": {"a": 3.56, "b": 7.48, "gamma": 90.0}}}, "values": {"mean_surface_energy_J_per_m2": 2.44, "work_function_eV": [4.33, 4.26], "mean_tensile_surface_stress_averaged_over_directions_N_per_m": 1.6, "outer_atoms_move_out_from_slab_middle_A": [{"Co": -0.2, "Zn": 0.02}, {"Co": -0.13}], "moment_within_spheres_of_topmost_atoms_μB": [{"Co": 2.05}, {"Co": 2.06}], "their_moment_within_spheres_in_the_crystal_μB": [{"Co": 1.89}, {"Co": 1.9}]}, "ground_state": {"method": "r²SCAN", "program": "dft", "energy_above_hull_meV_per_atom": 32, "magnetic_order": "ferromagnetic"}, "notes_on_the_results": {"notes": ["Another cut of this face gives 2.52 J/m²."]}, "run_times": {"this_property": ["The learned potential PET-OMat, first guess at the structure, which DFT may not use (9 atoms): 8 s on 4 vCPUs (Intel Xeon).", "The learned potential PET-OMat, screening and relaxations of candidate slabs, 3 runs (at most 96 atoms): from 38 s (1 face) to 3.2 min (13 faces) on 16 vCPUs (AMD EPYC), summing to 4.5 min.", "r²SCAN relaxation in a fixed cell, 3 runs (spin-polarised, cell with vacuum): from 56 s (18 atoms, 121 k-points, 5 steps) to 2.0 min (54 atoms, 30 k-points, 4 steps) on 16 vCPUs (AMD EPYC), summing to 4.2 min.", "r²SCAN relaxation in a fixed cell (27 atoms, 55 k-points, spin-polarised, cell with vacuum, 4 steps): 7 s on one H100 GPU.", "r²SCAN single point, 3 runs (spin-polarised): from 93 s (45 atoms, 64 k-points, cell with vacuum) to 1.9 min (54 atoms, 64 k-points, cell with vacuum) on 16 vCPUs (AMD EPYC), summing to 5.0 min.", "r²SCAN single point, 5 runs (spin-polarised): from 2.5 min (9 atoms, 2,048 k-points) to 5.5 min (9 atoms, 2,304 k-points) on 4 vCPUs (Intel Xeon), summing to 22 min.", "Together these used 5.1 vCPU-hours and 7 s of an H100.", "These runs were for 4 cuts of its faces together."]}}